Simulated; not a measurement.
{"formula": "YNi4Si", "space_group": "Cmmm", "property": "phonon spectrum", "method": {"name": "harmonic phonons by finite displacements in r²SCAN", "program": "The DFT code for the forces and phonopy 4.13 for the interpolation, with our own scripts for the force constants and sums", "known_error": "In our tests on crystals that r²SCAN makes metals without moments, the entropy at 298 K was typically 2% from the measured one and at worst 13% too low (13 crystals), the highest optical frequency at Γ, without any longitudinal shift, typically 4% and at worst 14% (14), and the zone's boundary wasn't tested."}, "notes": ["The force constants are from frozen waves at 12 distinct wavevectors, on a superlattice that is at least 12 Å across.", "The electrons are smeared by 0.15 eV, which weakens any anomaly that comes from the Fermi surface.", "The sums over the modes are given whether or not the crystal survives to each temperature, and leave out anharmonicity, thermal expansion and the electrons' part.", "The k-points can move a metal's low modes far: in our tests a denser mesh raised one by half in one metal, and made a large imaginary one real in another.", "An instability that the Fermi surface causes between the calculated wavevectors could be missed, as could a weak one to a uniform strain.", "The Debye temperature is that of a Debye spectrum with the same mean frequency, and can lie far from the usual one, which rests on the sound waves.", "The dispersion's lines are in the reciprocal axes of the conventional cell, and run from Γ up to the wave that doubles the primitive cell. A point with * is interpolated, which is least sure for the lowest branches, and can make a real mode imaginary.", "Wavevectors q are in the reciprocal axes of the conventional cell. After ≡ comes the shortest equivalent one."], "values": {"has_imaginary_modes": false, "highest_frequency_cm-1": 402, "optical_frequencies_at_gamma_cm-1": [112, 144, 144, 154, 170, 181, 213, 217, 224, 244, 246, 258, 282, 377, 388], "frequencies_at_zone_boundary_cm-1": {"q = (1, 0, 1/2) ≡ (0, 1, 1/2)": [78, 121, 129, 135, 149, 161, 174, 185, 203, 206, 207, 221, 237, 240, 255, 308, 360, 386], "q = (1, 0, 0) ≡ (0, 1, 0)": [92, 100, 104, 112, 137, 152, 152, 183, 194, 197, 222, 222, 243, 254, 269, 295, 369, 378], "q = (1/2, 1/2, 0)": [101, 110, 115, 131, 134, 153, 154, 164, 165, 183, 218, 233, 247, 254, 272, 281, 370, 383], "q = (0, 0, 1/2)": [104, 110, 118, 122, 123, 131, 170, 187, 191, 212, 217, 218, 236, 246, 251, 265, 362, 402], "q = (1/2, 1/2, 1/2)": [109, 120, 130, 142, 144, 156, 161, 179, 191, 202, 204, 212, 242, 250, 260, 282, 364, 394]}, "dispersion_cm-1": {"(ζ, 0, 0)": {"ζ = 0": [0, 0, 0, 112, 144, 144, 154, 170, 181, 213, 217, 224, 244, 246, 258, 282, 377, 388], "ζ = 1/4*": [47, 59, 92, 118, 132, 148, 154, 173, 187, 200, 214, 222, 241, 254, 265, 281, 375, 387], "ζ = 1/2": [89, 99, 130, 135, 141, 148, 155, 162, 162, 201, 215, 233, 239, 246, 277, 281, 370, 383], "ζ = 3/4*": [104, 110, 110, 126, 136, 144, 153, 172, 183, 197, 225, 235, 242, 242, 271, 291, 368, 379], "ζ = 1": [92, 100, 104, 112, 137, 152, 152, 183, 194, 197, 222, 222, 243, 254, 269, 295, 369, 378]}, "(0, ζ, 0)": {"ζ = 0": [0, 0, 0, 112, 144, 144, 154, 170, 181, 213, 217, 224, 244, 246, 258, 282, 377, 388], "ζ = 1/4*": [30, 31, 63, 115, 138, 145, 154, 170, 185, 216, 217, 223, 234, 246, 269, 280, 377, 387], "ζ = 1/2": [57, 61, 117, 119, 127, 147, 153, 165, 187, 217, 220, 222, 226, 253, 274, 282, 374, 384], "ζ = 3/4*": [78, 88, 113, 118, 141, 147, 152, 178, 185, 203, 222, 227, 232, 264, 264, 292, 371, 380], "ζ = 1": [92, 100, 104, 112, 137, 152, 152, 183, 194, 197, 222, 222, 243, 254, 269, 295, 369, 378]}, "(0, 0, ζ)": {"ζ = 0": [0, 0, 0, 112, 144, 144, 154, 170, 181, 213, 217, 224, 244, 246, 258, 282, 377, 388], "ζ = 1/8*": [33, 39, 68, 119, 142, 143, 148, 176, 183, 208, 215, 228, 236, 243, 261, 281, 381, 385], "ζ = 1/4*": [63, 75, 112, 133, 136, 140, 147, 186, 190, 198, 212, 218, 236, 237, 265, 276, 377, 390], "ζ = 3/8*": [89, 103, 117, 127, 127, 134, 171, 187, 198, 203, 211, 214, 227, 243, 263, 269, 367, 398], "ζ = 1/2": [104, 110, 118, 122, 123, 131, 170, 187, 191, 212, 217, 218, 236, 246, 251, 265, 362, 402]}}, "density_of_states": {"bin_width_cm-1": 25, "percent_of_modes": [0, 0, 1, 5, 10, 14, 11, 10, 13, 10, 9, 4, 0, 0, 4, 7, 0]}, "mean_frequency_cm-1": 204, "mean_frequency_by_element_cm-1": {"Y": 142, "Ni": 195, "Si": 304}, "debye_temperature_of_the_mean_frequency_K": 392, "widest_gap_cm-1": 52, "branch_groups": [{"branches": 16, "range_cm-1": [0, 308], "kinetic_energy_percent": {"Ni": 72, "Y": 19}}, {"branches": 2, "range_cm-1": [360, 402], "kinetic_energy_percent": {"Si": 76, "Ni": 24}}], "zero_point_energy_meV_per_atom": 38.0, "vibrational_free_energy_meV_per_atom": {"50 K": 38, "100 K": 35, "200 K": 21, "298 K": -4, "600 K": -122, "1000 K": -337}, "vibrational_entropy_J_per_K_mol_atoms": {"50 K": 1.7, "100 K": 7.8, "200 K": 19.8, "298 K": 28.5, "600 K": 45.1, "1000 K": 57.7}, "isochoric_heat_capacity_J_per_K_mol_atoms": {"50 K": 4.7, "100 K": 13.3, "200 K": 20.6, "298 K": 22.8, "600 K": 24.4, "1000 K": 24.7}, "isochoric_specific_heat_at_298_K_J_per_g_K": 0.389, "mean_on_site_force_constant_N_per_m": {"Y": 116, "Ni": 147, "Si": 164}, "rms_displacement_along_one_axis_at_298_K_Å": {"Y": 0.076, "Ni": 0.073, "Si": 0.07}, "rms_displacement_along_one_axis_at_0_K_Å": {"Y": 0.038, "Ni": 0.041, "Si": 0.047}, "rms_displacement_by_axis_at_298_K_Å": {"Y": {"a": 0.069, "b": 0.073, "c": 0.084}, "Ni": {"a": 0.077, "b": 0.076, "c": 0.065}, "Si": {"a": 0.079, "b": 0.066, "c": 0.064}}}, "structure": {"cell": {"a": 5.029, "b": 8.121, "c": 3.909}, "sites": [["Y", "2a", 0, 0, 0], ["Ni", "4f", 0.25, 0.25, 0.5], ["Ni", "4i", 0, 0.3418, 0], ["Si", "2c", 0.5, 0, 0.5]], "relaxed_in": "r²SCAN", "starting_structure": "a calculated one from the Materials Project"}, "ground_state": {"method": "r²SCAN", "program": "dft", "energy_above_hull_meV_per_atom": 0, "magnetic_order": "none"}, "notes_on_the_results": {"notes": ["The zone's boundary is listed only where a wave doubles the cell. The softest mode there has 70% of its kinetic energy on Ni and 30% on Y, and moves the atoms mostly along a. Ni moves furthest."]}, "run_times": {"this_property": ["r²SCAN single point (6 atoms, 1,440 k-points): 22 s on 4 vCPUs (AMD EPYC).", "r²SCAN single point, 63 runs: from 19 s (6 atoms, 1,440 k-points) to 2.5 min (24 atoms, 360 k-points) on 16 vCPUs, summing to 77 min.", "phonopy, phonon spectrum and thermal properties from given force constants (6 atoms): 2 s on 4 vCPUs (AMD EPYC).", "phonopy, phonon density of states from given force constants (6 atoms): 2 s on 4 vCPUs (AMD EPYC).", "phonopy, phonon dispersion from given force constants (6 atoms): 2 s on 4 vCPUs (AMD EPYC).", "Together these used 21 vCPU-hours."]}}